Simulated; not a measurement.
{"formula": "CsTlSnO3", "space_group": "C2/c", "property": "relaxed structure and formation energy", "method": {"name": "r²SCAN", "program": "our DFT code", "known_error": "On oxides and halides in our tests, it missed measured formation enthalpies by 0.07 eV per atom and volumes by 1% on average. Its competing phases and elements may have used any of our builds. Put on one zero, their energies agreed within 0.13 meV per atom in nine of ten, but about one magnetic run in fifty ended in another state."}, "notes": ["A learned potential took the relaxation's first steps, and DFT finished it. No distortion of lower symmetry was looked for, except any that an order of spins or orbitals brings, so the crystal may be unstable against one.", "The values with spin–orbit coupling rest on a further run, with no atom moved. All the others leave it out. In our tests on six compounds, our DFT code and VASP differed by 0.01 eV per atom on average in the coupling's effect on the formation energy.", "The hull is built from a list of measured and predicted phases of these elements, in the same method. Most of those were relaxed by a learned potential and then loosely by DFT, which in a few left the potential's cell as it was.", "Without spin–orbit coupling, which lowers free atoms of Tl, Pb, Bi and Po, the cohesive energy is too high.", "A label such as O1 counts that element's sites, in the structure's order.", "The formation energy is relative to bcc Cs, hcp Tl, grey Sn and O₂ molecules.", "Our list of phases has no other structure of this formula, so none was compared.", "The gap in r²SCAN is typically 20 to 30% too narrow, by our tests."], "values": {"formation_energy_eV_per_atom": -1.424, "energy_above_hull_meV_per_atom": 99, "cohesive_energy_eV_per_atom": 3.85, "band_gap_eV": 2.42, "gap_is_direct": false, "least_direct_gap_eV": 2.68, "density_g_per_cm3": 6.3, "volume_Å3_per_atom": 22.15, "magnetic_order": "none", "formation_energy_with_spin_orbit_eV_per_atom": -1.395, "band_gap_with_spin_orbit_eV": 2.37, "least_direct_gap_with_spin_orbit_eV": 2.45, "dimensions_of_bonding": 3, "is_polar": false, "nearest_neighbours_Å": {"Sn–O": 1.94, "Tl–O": 2.77, "Cs–O": 2.84}, "neighbours": {"Cs": "5 O (1 at 2.84, 2 at 3.06 and 2 at 3.14 Å)", "Tl": "4 O (2 at 2.77 and 2 at 2.80 Å) [TlO₄, all to one side, with angles of 64, 69, 108 and 171°]", "Sn": "5 O (1 at 1.94, 2 at 2.02 and 2 at 2.12 Å) [SnO₅ trigonal bipyramid]", "O1": "1 Sn at 1.94 Å, 2 Tl at 2.80 Å and 1 Cs at 2.84 Å", "O2": "2 Sn at 2.02 and 2.12 Å (98° apart), 1 Tl at 2.77 Å and 2 Cs at 3.06 and 3.14 Å"}, "shortest_distances_of_other_pairs_Å": {"Sn–Sn": 3.13, "Tl–Sn": 3.53, "Cs–Tl": 3.84, "Cs–Cs": 3.94}, "lowest_mixture_of_other_formulas": [{"formula": "Cs2SnO3", "space_group": "Cmcm", "share_of_atoms": 0.5, "formation_energy_eV_per_atom": -1.752, "structure_is_from": "the Materials Project"}, {"formula": "Tl2SnO3", "space_group": "Pnma", "share_of_atoms": 0.5, "formation_energy_eV_per_atom": -1.294, "structure_is_from": "the Materials Project"}], "energy_above_that_mixture_meV_per_atom": 99}, "structure": {"cell": {"a": 7.118, "b": 13.744, "c": 5.591, "beta": 103.61}, "sites": [["Cs", "4e", 0, 0.1009, 0.25], ["Tl", "4e", 0, 0.7075, 0.25], ["Sn", "4e", 0, 0.449, 0.25], ["O", "4e", 0, 0.3078, 0.25], ["O", "8f", 0.1703, 0.4583, 0.9864]], "relaxed_in": "r²SCAN", "before_relaxation": {"source": "a calculated one from the Alexandria database", "space_group": "C2/c", "cell": {"a": 7.252, "b": 13.93, "c": 5.686, "beta": 102.14}, "sites": [["Cs", "4e", 0, 0.1017, 0.25], ["Tl", "4e", 0, 0.7048, 0.25], ["Sn", "4e", 0, 0.4491, 0.25], ["O", "4e", 0, 0.3079, 0.25], ["O", "8f", 0.1704, 0.4596, 0.9823]]}}, "notes_on_the_results": {"notes": ["Through its 4 O, Tl shares edges with 3 Sn, and corners with 2 Tl (Tl–O–Tl 171°). Through its 5 O, Sn shares edges with 3 Tl and 2 Sn. That count leaves out Cs.", "No moments survive from a start with parallel spins.", "The band gap is indirect, from the zone-boundary point k = (0.5, 0.5, −0.5) to the zone-boundary point k = (0, 1, 0). The least direct gap lies at a point near k = (0.49, 0, −0.51). Here k is in the reciprocal axes of the conventional cell."]}, "run_times": {"relaxation_and_ground_state": ["The learned potential PET-MAD, first guess at the structure, which DFT may not use (12 atoms): 12 s on 4 vCPUs (AMD EPYC).", "Our DFT code, r²SCAN single point, 3 runs (12 atoms): from 5 s (24 k-points) to 19 s (160 k-points) on 4 vCPUs (Intel Xeon), summing to 41 s.", "Our DFT code, r²SCAN relaxation (12 atoms, 45 k-points, 5 steps): 5 s on 16 vCPUs (AMD EPYC).", "Our DFT code, r²SCAN single point with band energies (12 atoms, 45 k-points, bands at 65 k-points): 25 s on 16 vCPUs (Intel Xeon).", "Our DFT code, r²SCAN single point with band energies (12 atoms, 45 k-points, bands at 16 k-points): 11 s on 4 vCPUs (Intel Xeon).", "Our DFT code, r²SCAN+SOC single point with band energies (12 atoms, 24 k-points, bands at 13 k-points): 10 s on 16 vCPUs (Intel Xeon).", "Together these used 15 vCPU-minutes."]}}